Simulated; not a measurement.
{"material": "amorphous Mo₅₅Ni₁₇Ti₁₇Co₁₁", "nominal_atomic_percent": {"Co": 11.0, "Mo": 55.0, "Ni": 17.0, "Ti": 17.0}, "how_its_cells_were_made": "The learned potential PET-OMat-S 1.0 cooled 6 melts of about 100 atoms (starting temperature 1900 to 2300 K) at 16 to 46 K/ps, with its pressure corrected to DFT's, to 45% of their starting temperature, and then to 300 K in a few ps. VASP, in r²SCAN at one k-point, with collinear spin from a ferromagnetic start, then relaxed each glass's atoms and volume at 0 K. So fast a quench leaves more disorder than a real glass has, and the composition may really crystallise or unmix.", "cell": "Number 5 of 6. One cell's values scatter about the glass's.", "atoms_in_the_cell": {"Co": 10, "Mo": 54, "Ni": 17, "Ti": 17}, "structure": {"method": "A learned potential's quench, relaxed in r²SCAN by VASP.", "cubic_cell_side_angstrom": 11.262, "positions_angstrom": {"Co": [[7.14, 10.24, 8.86], [0.07, 4.14, 8.13], [3.88, 2.14, 3.02], [3.48, 6.14, 7.81], [9.67, 9.93, 9.77], [10.65, 6.47, 5.39], [5.39, 7.57, 11.19], [0.15, 10.76, 2.82], [3.37, 6.25, 5.34], [7.75, 9.28, 4.34]], "Mo": [[7.89, 6.43, 4.12], [1.58, 10.64, 0.93], [6.02, 2.95, 2.34], [8.22, 4.35, 1.79], [1.26, 6.5, 4.0], [8.9, 10.65, 2.5], [1.32, 8.51, 10.61], [3.6, 8.08, 9.53], [0.24, 6.51, 1.03], [7.78, 8.44, 10.82], [9.7, 4.23, 5.78], [9.87, 10.81, 4.86], [7.16, 8.61, 1.97], [11.09, 3.35, 1.22], [5.85, 4.49, 8.39], [8.61, 2.6, 10.96], [4.27, 2.18, 9.94], [1.5, 1.81, 2.46], [5.66, 4.87, 4.02], [10.34, 9.26, 0.77], [7.87, 3.34, 4.25], [10.29, 6.19, 7.99], [3.26, 10.7, 10.16], [11.18, 2.48, 9.69], [4.23, 5.31, 10.14], [5.08, 10.21, 4.91], [2.61, 3.53, 8.52], [2.67, 10.6, 6.09], [8.94, 6.74, 1.28], [4.74, 10.46, 7.99], [2.7, 2.07, 5.7], [0.54, 11.06, 9.65], [10.47, 0.82, 0.62], [5.68, 6.21, 6.27], [5.9, 7.53, 8.68], [3.0, 10.98, 3.47], [10.22, 5.1, 3.23], [0.8, 9.43, 4.76], [10.18, 4.84, 10.64], [1.35, 6.18, 9.26], [8.04, 6.02, 6.98], [8.0, 11.07, 0.02], [9.16, 0.78, 8.77], [1.96, 1.87, 11.03], [11.18, 10.68, 7.1], [3.92, 0.75, 1.12], [5.58, 10.04, 10.76], [5.1, 1.63, 4.99], [5.48, 7.72, 4.02], [7.54, 0.63, 4.56], [1.53, 8.43, 2.34], [6.91, 3.04, 6.57], [6.26, 3.77, 10.95], [2.83, 6.58, 0.57]], "Ni": [[4.13, 8.33, 6.73], [9.03, 1.6, 6.38], [0.67, 3.42, 4.33], [4.57, 1.71, 7.52], [0.84, 0.82, 4.73], [11.24, 8.57, 8.42], [1.62, 4.43, 10.98], [8.1, 1.64, 1.98], [3.62, 6.39, 2.87], [10.16, 7.38, 10.24], [6.18, 1.36, 0.38], [3.11, 8.45, 4.4], [8.53, 10.44, 6.84], [1.6, 4.74, 2.21], [6.58, 0.43, 6.87], [2.24, 1.0, 8.2], [2.15, 9.69, 8.22]], "Ti": [[10.06, 1.95, 3.53], [5.9, 6.06, 1.52], [6.77, 8.75, 6.42], [0.16, 2.17, 6.75], [4.13, 8.95, 1.69], [8.64, 8.29, 8.43], [1.61, 7.73, 6.77], [3.69, 3.83, 1.17], [10.1, 8.13, 3.29], [7.72, 5.85, 9.98], [6.63, 1.53, 9.12], [3.04, 4.14, 3.98], [9.67, 8.32, 6.0], [4.19, 4.02, 6.43], [1.44, 4.88, 6.36], [6.01, 11.06, 2.46], [8.82, 3.56, 8.36]]}}, "density": {"method": "The volume that VASP's r²SCAN gave after the learned potential's quench.", "known_error": "Against 31 measured amorphous metals it was 3% high on average, and its root-mean-square error in a change was 9%.", "g_per_cm3": 8.82}}